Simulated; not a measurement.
{"formula": "BaScIn", "space_group": "P4/nmm", "property": "plasma frequency and Fermi velocity", "method": {"name": "r²SCAN", "program": "The DFT code and BoltzTraP2 26.3.1", "known_error": "In our tests on 28 metals, its plasma frequencies missed the measured ones by 13% in the median and were mostly too high, most of all in the magnets Fe and FeSn, at 1.7 and 2.6 times the measured."}, "notes": ["BoltzTraP2 interpolated the bands from 4212 irreducible k-points. The sums over the Fermi surface are at 300 K, without spin–orbit coupling. The plasma frequency is Drude's, unscreened. All electrons are taken to have one mean free path λ, which isn't calculated. Correlations that make electrons heavier are left out."], "caution": "Some of these results are doubtful; see the notes after them.", "structure": {"origin_choice": 2, "cell": {"a": 5.139, "c": 7.97}, "sites": [["Ba", "2c", 0.25, 0.25, 0.3518], ["Sc", "2a", 0.75, 0.25, 0], ["In", "2c", 0.25, 0.25, 0.8075]], "relaxed_in": "r²SCAN", "starting_structure": "a calculated one from the Alexandria database"}, "values": {"plasma_frequency_eV": 0.37, "rms_fermi_velocity_1e5_m_per_s": 2.56, "resistivity_times_mean_free_path_1e-16_ohm_m2": null, "lowest_plasma_frequency_eV": 0.23, "highest_plasma_frequency_eV": 0.42, "resistivity_times_mean_free_path_along_best_axis_1e-16_ohm_m2": 958, "resistivity_times_mean_free_path_along_worst_axis_1e-16_ohm_m2": null}, "ground_state": {"method": "r²SCAN", "program": "dft", "energy_above_hull_meV_per_atom": 14, "magnetic_order": "none"}, "notes_on_the_results": {"notes": ["The plasma frequency is 0.42 eV in the ab plane and 0.23 along c, with a root mean square of 0.37. On their own k-mesh, these sums have 0.028 states per eV and atom at the Fermi level.", "The resistivity times λ is 958 × 10⁻¹⁶ Ω m² in the ab plane and 1800 along c, with a harmonic mean of 1100. A product of over 999 isn't given as a value, since it is only rough, and the k-mesh's noise can make it far too low.", "In this method it has few carriers, whose number rests on a slight overlap of the bands, so these figures are only rough.", "The remaining notes are on the crystal's structure and ground state.", "The ground state's bands, in r²SCAN, touch or overlap only slightly, and that functional can close a real gap."]}, "run_times": {"this_property": ["r²SCAN single point with band energies, 2 runs (6 atoms, 216 k-points): 13 s (bands at 50 k-points) and 18 s (bands at 105 k-points) on 4 vCPUs (AMD EPYC).", "r²SCAN single point with band energies, 10 runs (6 atoms, 216 k-points): from 8 s (bands at 250 k-points) to 30 s (bands at 2,106 k-points) on 16 vCPUs (AMD EPYC), summing to 2.5 min.", "BoltzTraP2, band interpolation and Boltzmann transport, 5 runs (6 atoms, 6 bands): from 3 s (50 irreducible k-points) to 19 s (1,547 irreducible k-points) on 4 vCPUs (AMD EPYC), summing to 33 s.", "BoltzTraP2, band interpolation and Boltzmann transport (6 atoms, 6 bands, 4,212 irreducible k-points): 2.4 min on 32 vCPUs (AMD EPYC).", "Together these used 2.0 vCPU-hours."]}}